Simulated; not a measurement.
{"formula": "Cu", "space_group": "Fm-3m", "property": "sound speeds, the Debye temperature, and rough estimates of the thermal conductivity", "method": {"name": "Christoffel's equation for sound, starting from the crystal as relaxed in PBEsol", "program": "dft", "run_in": "PBEsol", "by_quantity": ["Debye temperature, longitudinal speed of sound, transverse speed of sound: PBEsol, from the elastic constants"], "in_general": "The elastic constants, from strained cells in the ground state's own method, give the speeds and the Debye temperature. Cahill's model gives the conductivity of a glass, and Slack's formula a rough one for the crystal, with no scattering calculated and the anharmonicity guessed from Poisson's ratio. In our test on 51 measured crystals, with r²SCAN's elastic constants, Slack's was typically off by a factor of 2.6, either way. The ground state's own program gives the stresses. Our own scripts fit the elastic constants to them, and apply the published formulas."}, "values": {"longitudinal_sound_speed_of_a_polycrystal_in_km/s": 5.17, "shear_sound_speed_of_a_polycrystal_in_km/s": 2.54, "Debye_mean_of_the_sound_speeds_in_km/s": 2.8, "highest_sound_speed_in_any_direction_in_km/s": 5.61, "lowest_sound_speed_in_any_direction_in_km/s": 1.82, "acoustic_impedance_of_a_polycrystal_in_MRayl": 48.2, "Debye_temperature_from_the_elastic_constants_in_K": 371, "least_lattice_thermal_conductivity_at_300_K_by_Cahill's_model_in_W/(m_K)": 1.0, "lattice_thermal_conductivity_at_300_K_by_Slack's_formula_in_W/(m_K)": null}, "structure": {"cell": {"a": 3.563}, "sites": [["Cu", "4a", 0, 0, 0]], "relaxed_in": "PBEsol", "starting_structure": "a measured one from the Crystallography Open Database"}, "notes_on_the_results": {"notes": ["Sound, from the elastic constants by the DFT code's PBEsol: in a polycrystal 5.17 km/s lengthwise and 2.54 in shear, from a bulk modulus of 169 GPa, a shear modulus of 60.2 GPa and a density of 9.33 g/cm³. Its acoustic impedance is 48.2 MRayl.", "The three waves' speeds in km/s are 4.75, 3.17 and 3.17 along a. Over all directions they range from 1.82 to 5.61.", "Debye temperature: 371 K, from a mean speed of 2.80 km/s, which is over the single crystal's directions and weights the slowest waves most.", "Cahill's model gives 1.00 W/(m K) at 300 K for the conductivity that its lattice would have as a glass, which is roughly the least that it could have.", "In PBEsol it is a metal, whose electrons carry and scatter heat, so Slack's estimate is left out."]}, "run_times": {"this_calculation": ["PBEsol relaxation in a fixed cell for the elastic constants, 2 runs (1 atom, 32×32×32 k-mesh, 1 step): 8 to 9 s each on 4 vCPUs (AMD EPYC)."]}}